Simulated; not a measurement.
{"material": "amorphous Hf₀.₉La₀.₁O₁.₉₅ on 4H-SiC", "family": "amorphous insulators on GaN and silicon carbide", "design": {"channel": "4H-SiC", "host": "Hf", "guest": "La", "share": 0.1, "nitrogen": 0}, "what": "one periodic stack of amorphous Hf₀.₉La₀.₁O₁.₉₅ and 4H-SiC(0001), with two interfaces", "formula": "Hf32La4C120H24O82Si120", "method": "Quenched from the melt with the learned potential PET-MAD, and partly relaxed in r²SCAN with the channel's inner planes held. The barriers use this stack's line-up, HSE06 edges for the channel, and dielectric-dependent PBE0 edges for the vibrating glass. The channel is two mirrored halves, whose backs are capped with hydrogen and face each other across a gap.", "check_against_measurements": {"summary": "Barriers for holes were compared with 18 photoemission values from three groups, mostly of simple oxides on GaN. A change of insulator within one group's values was 0.63 eV off, against 1.03 eV for predicting no change, but among the metal oxides alone it was hardly better than predicting no change. Barriers for electrons failed the same check (1.6 eV off, no better than no change), and oxynitrides, the interface's own dipole and the other properties are unchecked.", "properties": {"barrier for holes": {"bar": "missed, with an error in a change of 0.63 eV, where 0.5 was allowed and predicting no change gives 1.03", "least_change_taken_as_resolved": "0.65 eV"}}, "failed": {"barrier for electrons": "an error in a change of 1.63 eV, against a bar of 0.50 and 1.60 for predicting no change"}}, "known_limit": "Against 12 measured cases on GaN and SiC, ten of this method's conduction edges were within about 0.8 eV, as often high as low. MgO's was about 3 eV too low, and that of an oxide of Al and Ti 1.5 eV too high. So a change in the barrier for electrons between insulators was no better than predicting none.", "caveats": ["By our own rule, a cell is partly crystallised if its cations' strongest Bragg peak is over half a perfect crystal's. Glassy ones have 0.15 to 0.4 of it, and some lie between.", "The hybrid's gaps of these glasses can miss those of real films by about 2 eV either way. Silica's is 9.9 eV against a measured 8.9 (Afanas'ev and Stesmans, 2000), and MgO's barriers on GaN are 2.3 eV for holes and 0.1 for electrons, against a measured 1.2 and 2.8 (Supardan and colleagues, 2019)."], "against_photoemission": "This very pair wasn't compared. In the check's HfO₂ on 4H-SiC, the insulator's conduction edge over the channel's valence edge is 0.23 eV above one group's measured value, and the barrier for holes is 0.57 eV above one group's measured value. This design may miss by another amount.", "quench_ps": 13.8, "partly_crystallised": false, "strongest_bragg_peak_of_the_cations": 0.233, "barriers_ev": {"electrons": 0.77, "holes": 2.17}, "r2scan_gap_at_one_k_point_ev": 2.675, "largest_force_left_ev_angstrom": 0.064, "structure_from_learned_potential": {"lattice_angstrom": [[9.228, 5.328, 0.0], [-9.228, 5.328, 0.0], [0.0, 0.0, 47.446]], "sites_fractional": [["Si", 0.0003, 0.5042, 0.5765], ["Si", 0.1708, 0.8401, 0.5765], ["Si", 0.0021, 0.0072, 0.58], ["Si", 0.1725, 0.3394, 0.5787], ["Si", 0.3352, 0.669, 0.577], ["Si", 0.3361, 0.1716, 0.5773], ["Si", 0.4996, 0.503, 0.5786], ["Si", 0.6675, 0.8378, 0.5774], ["Si", 0.5029, 0.0041, 0.5782], ["Si", 0.6676, 0.3324, 0.5777], ["Si", 0.8298, 0.6663, 0.577], ["Si", 0.8338, 0.1684, 0.5774], ["C", 0.1679, 0.6706, 0.5641], ["C", 0.3368, 0.0044, 0.5641], ["C", 0.168, 0.1702, 0.5651], ["C", 0.3359, 0.5035, 0.5641], ["C", 0.5009, 0.8372, 0.5646], ["C", 0.5031, 0.338, 0.565], ["C", 0.6658, 0.6692, 0.5643], ["C", 0.8357, 0.0027, 0.5647], ["C", 0.6673, 0.168, 0.564], ["C", 0.8326, 0.5011, 0.564], ["C", 0.9999, 0.8367, 0.5661], ["C", 0.0027, 0.3369, 0.5654], ["Si", 0.1669, 0.6673, 0.5243], ["Si", 0.3342, 0.0008, 0.5244], ["Si", 0.1665, 0.1672, 0.525], ["Si", 0.3339, 0.5003, 0.5246], ["Si", 0.5002, 0.8342, 0.5247], ["Si", 0.5006, 0.3344, 0.5249], ["Si", 0.6661, 0.6668, 0.5246], ["Si", 0.834, 0.0003, 0.5248], ["Si", 0.6664, 0.1666, 0.5244], ["Si", 0.8328, 0.4999, 0.5243], ["Si", 0.9998, 0.8343, 0.5251], ["Si", 0.0007, 0.3338, 0.5249], ["C", 0.1667, 0.5, 0.5114], ["C", 0.3333, 0.8333, 0.5114], ["C", 0.1667, 1.0, 0.5114], ["C", 0.3333, 0.3333, 0.5114], ["C", 0.5, 0.6667, 0.5114], ["C", 0.5, 0.1667, 0.5114], ["C", 0.6667, 0.5, 0.5114], ["C", 0.8333, 0.8333, 0.5114], ["C", 0.6667, 1.0, 0.5114], ["C", 0.8333, 0.3333, 0.5114], ["C", 0.0, 0.6667, 0.5114], ["C", 0.0, 0.1667, 0.5114], ["Si", 0.1667, 0.5, 0.4715], ["Si", 0.3333, 0.8333, 0.4715], ["Si", 0.1667, 1.0, 0.4715], ["Si", 0.3333, 0.3333, 0.4715], ["Si", 0.5, 0.6667, 0.4715], ["Si", 0.5, 0.1667, 0.4715], ["Si", 0.6667, 0.5, 0.4715], ["Si", 0.8333, 0.8333, 0.4715], ["Si", 0.6667, 1.0, 0.4715], ["Si", 0.8333, 0.3333, 0.4715], ["Si", 0.0, 0.6667, 0.4715], ["Si", 0.0, 0.1667, 0.4715], ["C", 0.1667, 0.6667, 0.4582], ["C", 0.3333, 0.0, 0.4582], ["C", 0.1667, 0.1667, 0.4582], ["C", 0.3333, 0.5, 0.4582], ["C", 0.5, 0.8333, 0.4582], ["C", 0.5, 0.3333, 0.4582], ["C", 0.6667, 0.6667, 0.4582], ["C", 0.8333, 0.0, 0.4582], ["C", 0.6667, 0.1667, 0.4582], ["C", 0.8333, 0.5, 0.4582], ["C", 0.0, 0.8333, 0.4582], ["C", 0.0, 0.3333, 0.4582], ["Si", 0.1667, 0.6667, 0.4184], ["Si", 0.3333, 0.0, 0.4184], ["Si", 0.1667, 0.1667, 0.4184], ["Si", 0.3333, 0.5, 0.4184], ["Si", 0.5, 0.8333, 0.4184], ["Si", 0.5, 0.3333, 0.4184], ["Si", 0.6667, 0.6667, 0.4184], ["Si", 0.8333, 0.0, 0.4184], ["Si", 0.6667, 0.1667, 0.4184], ["Si", 0.8333, 0.5, 0.4184], ["Si", 0.0, 0.8333, 0.4184], ["Si", 0.0, 0.3333, 0.4184], ["C", 1.0, 0.5, 0.4052], ["C", 0.1667, 0.8333, 0.4052], ["C", 0.0, 0.0, 0.4052], ["C", 0.1667, 0.3333, 0.4052], ["C", 0.3333, 0.6667, 0.4052], ["C", 0.3333, 0.1667, 0.4052], ["C", 0.5, 0.5, 0.4052], ["C", 0.6667, 0.8333, 0.4052], ["C", 0.5, 1.0, 0.4052], ["C", 0.6667, 0.3333, 0.4052], ["C", 0.8333, 0.6667, 0.4052], ["C", 0.8333, 0.1667, 0.4052], ["Si", 1.0, 0.5, 0.3653], ["Si", 0.1667, 0.8333, 0.3653], ["Si", 0.0, 0.0, 0.3653], ["Si", 0.1667, 0.3333, 0.3653], ["Si", 0.3333, 0.6667, 0.3653], ["Si", 0.3333, 0.1667, 0.3653], ["Si", 0.5, 0.5, 0.3653], ["Si", 0.6667, 0.8333, 0.3653], ["Si", 0.5, 1.0, 0.3653], ["Si", 0.6667, 0.3333, 0.3653], ["Si", 0.8333, 0.6667, 0.3653], ["Si", 0.8333, 0.1667, 0.3653], ["C", 0.1667, 0.6667, 0.352], ["C", 0.3333, 0.0, 0.352], ["C", 0.1667, 0.1667, 0.352], ["C", 0.3333, 0.5, 0.352], ["C", 0.5, 0.8333, 0.352], ["C", 0.5, 0.3333, 0.352], ["C", 0.6667, 0.6667, 0.352], ["C", 0.8333, 0.0, 0.352], ["C", 0.6667, 0.1667, 0.352], ["C", 0.8333, 0.5, 0.352], ["C", 0.0, 0.8333, 0.352], ["C", 0.0, 0.3333, 0.352], ["H", 0.1667, 0.6667, 0.3295], ["H", 0.3333, 0.0, 0.3295], ["H", 0.1667, 0.1667, 0.3295], ["H", 0.3333, 0.5, 0.3295], ["H", 0.5, 0.8333, 0.3295], ["H", 0.5, 0.3333, 0.3295], ["H", 0.6667, 0.6667, 0.3295], ["H", 0.8333, 0.0, 0.3295], ["H", 0.6667, 0.1667, 0.3295], ["H", 0.8333, 0.5, 0.3295], ["H", 0.0, 0.8333, 0.3295], ["H", 0.0, 0.3333, 0.3295], ["Si", 0.9975, 0.4987, 0.0004], ["Si", 0.1641, 0.8327, 0.0004], ["Si", 0.9987, 0.0005, 0.9987], ["Si", 0.165, 0.3315, 0.9989], ["Si", 0.3304, 0.6652, 1.0], ["Si", 0.3286, 0.166, 0.0005], ["Si", 0.495, 0.4978, 0.9999], ["Si", 0.6646, 0.833, 0.9992], ["Si", 0.4964, 0.9986, 0.0002], ["Si", 0.6644, 0.3326, 0.9985], ["Si", 0.829, 0.6639, 0.9996], ["Si", 0.8296, 0.1639, 0.9992], ["C", 0.1649, 0.6666, 0.0133], ["C", 0.3303, 0.9992, 0.0131], ["C", 0.1631, 0.166, 0.0135], ["C", 0.3293, 0.4982, 0.0131], ["C", 0.4979, 0.832, 0.013], ["C", 0.4981, 0.3321, 0.0128], ["C", 0.6634, 0.6655, 0.0124], ["C", 0.8317, 0.9989, 0.0127], ["C", 0.6648, 0.1664, 0.0125], ["C", 0.83, 0.4983, 0.0131], ["C", 0.9967, 0.8324, 0.0126], ["C", 0.9976, 0.3308, 0.0122], ["Si", 0.1665, 0.6668, 0.0531], ["Si", 0.3328, 0.9998, 0.0531], ["Si", 0.1658, 0.1667, 0.053], ["Si", 0.3324, 0.4994, 0.0529], ["Si", 0.4998, 0.833, 0.0529], ["Si", 0.5, 0.3332, 0.0528], ["Si", 0.6662, 0.6666, 0.0527], ["Si", 0.8332, 0.9999, 0.0527], ["Si", 0.6667, 0.1669, 0.0527], ["Si", 0.8324, 0.4996, 0.0529], ["Si", 0.9993, 0.8333, 0.0528], ["Si", 0.9996, 0.3325, 0.0526], ["C", 0.1667, 0.5, 0.0662], ["C", 0.3333, 0.8333, 0.0662], ["C", 0.1667, 1.0, 0.0662], ["C", 0.3333, 0.3333, 0.0662], ["C", 0.5, 0.6667, 0.0662], ["C", 0.5, 0.1667, 0.0662], ["C", 0.6667, 0.5, 0.0662], ["C", 0.8333, 0.8333, 0.0662], ["C", 0.6667, 1.0, 0.0662], ["C", 0.8333, 0.3333, 0.0662], ["C", 0.0, 0.6667, 0.0662], ["C", 0.0, 0.1667, 0.0662], ["Si", 0.1667, 0.5, 0.1061], ["Si", 0.3333, 0.8333, 0.1061], ["Si", 0.1667, 1.0, 0.1061], ["Si", 0.3333, 0.3333, 0.1061], ["Si", 0.5, 0.6667, 0.1061], ["Si", 0.5, 0.1667, 0.1061], ["Si", 0.6667, 0.5, 0.1061], ["Si", 0.8333, 0.8333, 0.1061], ["Si", 0.6667, 1.0, 0.1061], ["Si", 0.8333, 0.3333, 0.1061], ["Si", 0.0, 0.6667, 0.1061], ["Si", 0.0, 0.1667, 0.1061], ["C", 0.1667, 0.6667, 0.1194], ["C", 0.3333, 0.0, 0.1194], ["C", 0.1667, 0.1667, 0.1194], ["C", 0.3333, 0.5, 0.1194], ["C", 0.5, 0.8333, 0.1194], ["C", 0.5, 0.3333, 0.1194], ["C", 0.6667, 0.6667, 0.1194], ["C", 0.8333, 0.0, 0.1194], ["C", 0.6667, 0.1667, 0.1194], ["C", 0.8333, 0.5, 0.1194], ["C", 0.0, 0.8333, 0.1194], ["C", 0.0, 0.3333, 0.1194], ["Si", 0.1667, 0.6667, 0.1592], ["Si", 0.3333, 0.0, 0.1592], ["Si", 0.1667, 0.1667, 0.1592], ["Si", 0.3333, 0.5, 0.1592], ["Si", 0.5, 0.8333, 0.1592], ["Si", 0.5, 0.3333, 0.1592], ["Si", 0.6667, 0.6667, 0.1592], ["Si", 0.8333, 0.0, 0.1592], ["Si", 0.6667, 0.1667, 0.1592], ["Si", 0.8333, 0.5, 0.1592], ["Si", 0.0, 0.8333, 0.1592], ["Si", 0.0, 0.3333, 0.1592], ["C", 1.0, 0.5, 0.1724], ["C", 0.1667, 0.8333, 0.1724], ["C", 0.0, 0.0, 0.1724], ["C", 0.1667, 0.3333, 0.1724], ["C", 0.3333, 0.6667, 0.1724], ["C", 0.3333, 0.1667, 0.1724], ["C", 0.5, 0.5, 0.1724], ["C", 0.6667, 0.8333, 0.1724], ["C", 0.5, 1.0, 0.1724], ["C", 0.6667, 0.3333, 0.1724], ["C", 0.8333, 0.6667, 0.1724], ["C", 0.8333, 0.1667, 0.1724], ["Si", 1.0, 0.5, 0.2123], ["Si", 0.1667, 0.8333, 0.2123], ["Si", 0.0, 0.0, 0.2123], ["Si", 0.1667, 0.3333, 0.2123], ["Si", 0.3333, 0.6667, 0.2123], ["Si", 0.3333, 0.1667, 0.2123], ["Si", 0.5, 0.5, 0.2123], ["Si", 0.6667, 0.8333, 0.2123], ["Si", 0.5, 1.0, 0.2123], ["Si", 0.6667, 0.3333, 0.2123], ["Si", 0.8333, 0.6667, 0.2123], ["Si", 0.8333, 0.1667, 0.2123], ["C", 0.1667, 0.6667, 0.2256], ["C", 0.3333, 0.0, 0.2256], ["C", 0.1667, 0.1667, 0.2256], ["C", 0.3333, 0.5, 0.2256], ["C", 0.5, 0.8333, 0.2256], ["C", 0.5, 0.3333, 0.2256], ["C", 0.6667, 0.6667, 0.2256], ["C", 0.8333, 0.0, 0.2256], ["C", 0.6667, 0.1667, 0.2256], ["C", 0.8333, 0.5, 0.2256], ["C", 0.0, 0.8333, 0.2256], ["C", 0.0, 0.3333, 0.2256], ["H", 0.1667, 0.6667, 0.2481], ["H", 0.3333, 0.0, 0.2481], ["H", 0.1667, 0.1667, 0.2481], ["H", 0.3333, 0.5, 0.2481], ["H", 0.5, 0.8333, 0.2481], ["H", 0.5, 0.3333, 0.2481], ["H", 0.6667, 0.6667, 0.2481], ["H", 0.8333, 0.0, 0.2481], ["H", 0.6667, 0.1667, 0.2481], ["H", 0.8333, 0.5, 0.2481], ["H", 0.0, 0.8333, 0.2481], ["H", 0.0, 0.3333, 0.2481], ["O", 0.9551, 0.1151, 0.7724], ["Hf", 0.6585, 0.6851, 0.6371], ["Hf", 0.8213, 0.4925, 0.6384], ["Hf", 0.4768, 0.9129, 0.7626], ["O", 0.4641, 0.5385, 0.7365], ["O", 0.8127, 0.0906, 0.67], ["O", 0.8531, 0.3498, 0.7779], ["O", 0.0198, 0.2085, 0.7202], ["O", 0.7103, 0.5461, 0.6662], ["O", 0.9977, 0.8272, 0.9201], ["Hf", 0.3388, 0.0283, 0.6387], ["Hf", 0.3568, 0.3441, 0.9364], ["La", 0.8005, 0.1365, 0.8711], ["O", 0.1317, 0.6407, 0.9132], ["O", 0.5391, 0.1183, 0.7531], ["O", 0.0057, 0.0086, 0.9641], ["O", 0.2313, 0.1716, 0.7384], ["O", 0.3628, 0.8226, 0.7279], ["O", 0.6622, 0.8333, 0.6119], ["Hf", 0.9849, 0.2934, 0.7941], ["O", 0.5134, 0.8068, 0.9156], ["O", 0.7359, 0.6767, 0.7152], ["O", 0.5622, 0.4731, 0.9141], ["O", 0.3565, 0.4602, 0.8548], ["O", 0.9993, 0.5074, 0.9663], ["Hf", 0.7707, 0.6788, 0.8357], ["O", 0.8317, 0.336, 0.6593], ["O", 0.9339, 0.6541, 0.8468], ["O", 0.9451, 0.3853, 0.8609], ["O", 0.1409, 0.4854, 0.7127], ["O", 0.8223, 0.1614, 0.6113], ["Hf", 0.7073, 0.3302, 0.7495], ["O", 0.5078, 0.0147, 0.6134], ["O", 0.3146, 0.1638, 0.9662], ["O", 0.2101, 0.5594, 0.663], ["La", 0.7386, 0.7422, 0.9228], ["O", 0.6818, 0.6662, 0.8723], ["O", 0.2189, 0.1823, 0.8083], ["Hf", 0.6789, 0.6736, 0.7573], ["O", 0.9987, 0.5244, 0.6116], ["O", 0.6661, 0.3345, 0.9639], ["O", 0.5988, 0.4757, 0.8308], ["O", 0.182, 0.392, 0.7694], ["O", 0.8254, 0.1524, 0.9639], ["O", 0.341, 0.2054, 0.8637], ["La", 0.3726, 0.1181, 0.7071], ["Hf", 0.813, 0.9469, 0.796], ["Hf", 0.0181, 0.0389, 0.7387], ["O", 0.9223, 0.9072, 0.8272], ["O", 0.1933, 0.3554, 0.6126], ["Hf", 0.1761, 0.6798, 0.6352], ["O", 0.6413, 0.8814, 0.7645], ["O", 0.1659, 0.3242, 0.9638], ["O", 0.5127, 0.1278, 0.6639], ["O", 0.5622, 0.3361, 0.715], ["O", 0.8214, 0.3276, 0.7176], ["O", 0.6664, 0.8403, 0.9645], ["Hf", 0.2863, 0.4332, 0.65], ["O", 0.9955, 0.6484, 0.6603], ["Hf", 0.2107, 0.6949, 0.7007], ["O", 0.3245, 0.6665, 0.6114], ["Hf", 0.1497, 0.3885, 0.8679], ["Hf", 0.9975, 0.5731, 0.876], ["O", 0.1642, 0.161, 0.9196], ["La", 0.3551, 0.4229, 0.8063], ["O", 0.0061, 0.0208, 0.6144], ["O", 0.6399, 0.1381, 0.9112], ["O", 0.1344, 0.3993, 0.8237], ["O", 0.3003, 0.47, 0.9105], ["O", 0.2294, 0.9351, 0.8465], ["O", 0.0059, 0.2977, 0.9046], ["Hf", 0.3257, 0.8266, 0.8397], ["Hf", 0.5194, 0.4324, 0.8699], ["O", 0.8294, 0.66, 0.9647], ["Hf", 0.3165, 0.6513, 0.925], ["Hf", 0.9084, 0.7408, 0.6894], ["Hf", 0.2348, 0.3775, 0.7304], ["O", 0.3732, 0.8342, 0.7987], ["O", 0.8815, 0.8525, 0.7611], ["Hf", 0.9921, 0.6535, 0.9414], ["O", 0.6806, 0.3284, 0.6125], ["O", 0.1894, 0.8513, 0.6117], ["Hf", 0.5488, 0.5016, 0.6986], ["O", 0.9902, 0.9535, 0.7001], ["O", 0.6914, 0.5017, 0.7639], ["O", 0.6737, 0.7182, 0.8004], ["O", 0.0526, 0.1743, 0.8609], ["O", 0.8466, 0.8299, 0.6571], ["O", 0.4976, 0.9966, 0.9659], ["O", 0.8145, 0.0059, 0.9154], ["Hf", 0.9944, 0.1725, 0.9361], ["O", 0.4274, 0.2078, 0.9198], ["O", 0.4993, 0.5119, 0.6135], ["Hf", 0.6941, 0.1378, 0.6431], ["Hf", 0.1436, 0.0712, 0.8414], ["O", 0.2839, 0.8365, 0.6653], ["Hf", 0.6523, 0.335, 0.9219], ["Hf", 0.1925, 0.9985, 0.9349], ["O", 0.0655, 0.7401, 0.713], ["Hf", 0.0053, 0.0496, 0.6562], ["O", 0.3448, 0.1705, 0.6113], ["O", 0.497, 0.6057, 0.6654], ["O", 0.4809, 0.4886, 0.9657], ["O", 0.6147, 0.3067, 0.8771], ["O", 0.8483, 0.5195, 0.9106], ["O", 0.3249, 0.6612, 0.9655], ["Hf", 0.634, 0.9873, 0.9389], ["O", 0.158, 0.8325, 0.9651], ["O", 0.2081, 0.6374, 0.8612], ["O", 0.3363, 0.3607, 0.6898], ["O", 0.8063, 0.6454, 0.6118], ["Hf", 0.4297, 0.0955, 0.8817], ["O", 0.2894, 0.9407, 0.9066], ["O", 0.202, 0.0601, 0.6627], ["Hf", 0.9431, 0.2932, 0.6914], ["O", 0.823, 0.1147, 0.8176], ["O", 0.0899, 0.2666, 0.6636], ["O", 0.5015, 0.9771, 0.8586]]}, "structure_after_r2scan": {"lattice_angstrom": [[9.228, 5.328, 0.0], [-9.228, 5.328, 0.0], [0.0, 0.0, 47.446]], "sites_fractional": [["Si", 0.9993, 0.5019, 0.5765], ["Si", 0.1708, 0.8355, 0.5772], ["Si", 0.0018, 0.0035, 0.5792], ["Si", 0.1711, 0.3358, 0.5782], ["Si", 0.3331, 0.6639, 0.578], ["Si", 0.3349, 0.1677, 0.5779], ["Si", 0.4981, 0.5, 0.5786], ["Si", 0.6669, 0.836, 0.5773], ["Si", 0.503, 0.0017, 0.5781], ["Si", 0.6669, 0.3297, 0.5776], ["Si", 0.8288, 0.6645, 0.5767], ["Si", 0.8341, 0.1664, 0.5771], ["C", 0.1679, 0.6674, 0.5643], ["C", 0.3358, 0.0015, 0.5644], ["C", 0.1681, 0.1677, 0.5649], ["C", 0.3349, 0.5008, 0.5641], ["C", 0.4987, 0.8333, 0.5651], ["C", 0.5017, 0.3348, 0.5654], ["C", 0.6646, 0.6672, 0.5643], ["C", 0.8351, 0.0005, 0.5645], ["C", 0.6673, 0.1659, 0.5639], ["C", 0.8317, 0.4991, 0.564], ["C", 0.0004, 0.8335, 0.566], ["C", 0.0022, 0.3351, 0.5652], ["Si", 0.1671, 0.6668, 0.5245], ["Si", 0.334, 0.0003, 0.5246], ["Si", 0.1668, 0.1668, 0.525], ["Si", 0.3339, 0.5002, 0.5246], ["Si", 0.4995, 0.8332, 0.5248], ["Si", 0.5002, 0.3338, 0.525], ["Si", 0.6657, 0.6664, 0.5246], ["Si", 0.8338, 0.9999, 0.5247], ["Si", 0.6663, 0.1662, 0.5244], ["Si", 0.8326, 0.4995, 0.5243], ["Si", 0.0001, 0.8336, 0.5251], ["Si", 0.0006, 0.3336, 0.5248], ["C", 0.1667, 0.5, 0.5114], ["C", 0.3333, 0.8333, 0.5114], ["C", 0.1667, 1.0, 0.5114], ["C", 0.3333, 0.3333, 0.5114], ["C", 0.5, 0.6667, 0.5114], ["C", 0.5, 0.1667, 0.5114], ["C", 0.6667, 0.5, 0.5114], ["C", 0.8333, 0.8333, 0.5114], ["C", 0.6667, 1.0, 0.5114], ["C", 0.8333, 0.3333, 0.5114], ["C", 0.0, 0.6667, 0.5114], ["C", 0.0, 0.1667, 0.5114], ["Si", 0.1667, 0.5, 0.4715], ["Si", 0.3333, 0.8333, 0.4715], ["Si", 0.1667, 1.0, 0.4715], ["Si", 0.3333, 0.3333, 0.4715], ["Si", 0.5, 0.6667, 0.4715], ["Si", 0.5, 0.1667, 0.4715], ["Si", 0.6667, 0.5, 0.4715], ["Si", 0.8333, 0.8333, 0.4715], ["Si", 0.6667, 1.0, 0.4715], ["Si", 0.8333, 0.3333, 0.4715], ["Si", 0.0, 0.6667, 0.4715], ["Si", 0.0, 0.1667, 0.4715], ["C", 0.1667, 0.6667, 0.4582], ["C", 0.3333, 0.0, 0.4582], ["C", 0.1667, 0.1667, 0.4582], ["C", 0.3333, 0.5, 0.4582], ["C", 0.5, 0.8333, 0.4582], ["C", 0.5, 0.3333, 0.4582], ["C", 0.6667, 0.6667, 0.4582], ["C", 0.8333, 0.0, 0.4582], ["C", 0.6667, 0.1667, 0.4582], ["C", 0.8333, 0.5, 0.4582], ["C", 0.0, 0.8333, 0.4582], ["C", 0.0, 0.3333, 0.4582], ["Si", 0.1667, 0.6667, 0.4184], ["Si", 0.3333, 0.0, 0.4184], ["Si", 0.1667, 0.1667, 0.4184], ["Si", 0.3333, 0.5, 0.4184], ["Si", 0.5, 0.8333, 0.4184], ["Si", 0.5, 0.3333, 0.4184], ["Si", 0.6667, 0.6667, 0.4184], ["Si", 0.8333, 0.0, 0.4184], ["Si", 0.6667, 0.1667, 0.4184], ["Si", 0.8333, 0.5, 0.4184], ["Si", 0.0, 0.8333, 0.4184], ["Si", 0.0, 0.3333, 0.4184], ["C", 1.0, 0.5, 0.4052], ["C", 0.1667, 0.8333, 0.4052], ["C", 0.0, 0.0, 0.4052], ["C", 0.1667, 0.3333, 0.4052], ["C", 0.3333, 0.6667, 0.4052], ["C", 0.3333, 0.1667, 0.4052], ["C", 0.5, 0.5, 0.4052], ["C", 0.6667, 0.8333, 0.4052], ["C", 0.5, 1.0, 0.4052], ["C", 0.6667, 0.3333, 0.4052], ["C", 0.8333, 0.6667, 0.4052], ["C", 0.8333, 0.1667, 0.4052], ["Si", 1.0, 0.5, 0.3653], ["Si", 0.1667, 0.8333, 0.3653], ["Si", 0.0, 0.0, 0.3653], ["Si", 0.1667, 0.3333, 0.3653], ["Si", 0.3333, 0.6667, 0.3653], ["Si", 0.3333, 0.1667, 0.3653], ["Si", 0.5, 0.5, 0.3653], ["Si", 0.6667, 0.8333, 0.3653], ["Si", 0.5, 1.0, 0.3653], ["Si", 0.6667, 0.3333, 0.3653], ["Si", 0.8333, 0.6667, 0.3653], ["Si", 0.8333, 0.1667, 0.3653], ["C", 0.1667, 0.6667, 0.352], ["C", 0.3333, 0.0, 0.352], ["C", 0.1667, 0.1667, 0.352], ["C", 0.3333, 0.5, 0.352], ["C", 0.5, 0.8333, 0.352], ["C", 0.5, 0.3333, 0.352], ["C", 0.6667, 0.6667, 0.352], ["C", 0.8333, 0.0, 0.352], ["C", 0.6667, 0.1667, 0.352], ["C", 0.8333, 0.5, 0.352], ["C", 0.0, 0.8333, 0.352], ["C", 0.0, 0.3333, 0.352], ["H", 0.1667, 0.6667, 0.3295], ["H", 0.3333, 0.0, 0.3295], ["H", 0.1667, 0.1667, 0.3295], ["H", 0.3333, 0.5, 0.3295], ["H", 0.5, 0.8333, 0.3295], ["H", 0.5, 0.3333, 0.3295], ["H", 0.6667, 0.6667, 0.3295], ["H", 0.8333, 0.0, 0.3295], ["H", 0.6667, 0.1667, 0.3295], ["H", 0.8333, 0.5, 0.3295], ["H", 0.0, 0.8333, 0.3295], ["H", 0.0, 0.3333, 0.3295], ["Si", 0.9987, 0.4984, 0.0007], ["Si", 0.1658, 0.8326, 0.0008], ["Si", 0.0003, 0.0003, 0.999], ["Si", 0.1669, 0.3318, 0.9993], ["Si", 0.3319, 0.6652, 0.0001], ["Si", 0.3305, 0.1663, 0.0008], ["Si", 0.4967, 0.4979, 0.0001], ["Si", 0.6665, 0.8332, 0.9995], ["Si", 0.4983, 0.9985, 0.0002], ["Si", 0.666, 0.3328, 0.9988], ["Si", 0.8309, 0.6641, 0.9997], ["Si", 0.8316, 0.164, 0.9996], ["C", 0.1663, 0.6663, 0.0134], ["C", 0.3322, 0.9994, 0.0131], ["C", 0.1649, 0.1661, 0.0136], ["C", 0.3311, 0.4987, 0.0131], ["C", 0.4992, 0.8319, 0.013], ["C", 0.4997, 0.3324, 0.0129], ["C", 0.6651, 0.6655, 0.0124], ["C", 0.8332, 0.999, 0.0129], ["C", 0.6662, 0.1664, 0.0126], ["C", 0.8315, 0.4985, 0.0132], ["C", 0.9982, 0.8324, 0.0127], ["C", 0.9991, 0.3311, 0.0124], ["Si", 0.1667, 0.6667, 0.0531], ["Si", 0.3331, 0.9998, 0.053], ["Si", 0.166, 0.1666, 0.053], ["Si", 0.3326, 0.4995, 0.0529], ["Si", 0.4999, 0.8329, 0.0528], ["Si", 0.5001, 0.3332, 0.0528], ["Si", 0.6664, 0.6665, 0.0527], ["Si", 0.8335, 0.9998, 0.0527], ["Si", 0.6668, 0.1668, 0.0527], ["Si", 0.8326, 0.4996, 0.0529], ["Si", 0.9994, 0.8332, 0.0528], ["Si", 0.9998, 0.3325, 0.0527], ["C", 0.1667, 0.5, 0.0662], ["C", 0.3333, 0.8333, 0.0662], ["C", 0.1667, 1.0, 0.0662], ["C", 0.3333, 0.3333, 0.0662], ["C", 0.5, 0.6667, 0.0662], ["C", 0.5, 0.1667, 0.0662], ["C", 0.6667, 0.5, 0.0662], ["C", 0.8333, 0.8333, 0.0662], ["C", 0.6667, 1.0, 0.0662], ["C", 0.8333, 0.3333, 0.0662], ["C", 0.0, 0.6667, 0.0662], ["C", 0.0, 0.1667, 0.0662], ["Si", 0.1667, 0.5, 0.1061], ["Si", 0.3333, 0.8333, 0.1061], ["Si", 0.1667, 1.0, 0.1061], ["Si", 0.3333, 0.3333, 0.1061], ["Si", 0.5, 0.6667, 0.1061], ["Si", 0.5, 0.1667, 0.1061], ["Si", 0.6667, 0.5, 0.1061], ["Si", 0.8333, 0.8333, 0.1061], ["Si", 0.6667, 1.0, 0.1061], ["Si", 0.8333, 0.3333, 0.1061], ["Si", 0.0, 0.6667, 0.1061], ["Si", 0.0, 0.1667, 0.1061], ["C", 0.1667, 0.6667, 0.1194], ["C", 0.3333, 0.0, 0.1194], ["C", 0.1667, 0.1667, 0.1194], ["C", 0.3333, 0.5, 0.1194], ["C", 0.5, 0.8333, 0.1194], ["C", 0.5, 0.3333, 0.1194], ["C", 0.6667, 0.6667, 0.1194], ["C", 0.8333, 0.0, 0.1194], ["C", 0.6667, 0.1667, 0.1194], ["C", 0.8333, 0.5, 0.1194], ["C", 0.0, 0.8333, 0.1194], ["C", 0.0, 0.3333, 0.1194], ["Si", 0.1667, 0.6667, 0.1592], ["Si", 0.3333, 0.0, 0.1592], ["Si", 0.1667, 0.1667, 0.1592], ["Si", 0.3333, 0.5, 0.1592], ["Si", 0.5, 0.8333, 0.1592], ["Si", 0.5, 0.3333, 0.1592], ["Si", 0.6667, 0.6667, 0.1592], ["Si", 0.8333, 0.0, 0.1592], ["Si", 0.6667, 0.1667, 0.1592], ["Si", 0.8333, 0.5, 0.1592], ["Si", 0.0, 0.8333, 0.1592], ["Si", 0.0, 0.3333, 0.1592], ["C", 1.0, 0.5, 0.1724], ["C", 0.1667, 0.8333, 0.1724], ["C", 0.0, 0.0, 0.1724], ["C", 0.1667, 0.3333, 0.1724], ["C", 0.3333, 0.6667, 0.1724], ["C", 0.3333, 0.1667, 0.1724], ["C", 0.5, 0.5, 0.1724], ["C", 0.6667, 0.8333, 0.1724], ["C", 0.5, 1.0, 0.1724], ["C", 0.6667, 0.3333, 0.1724], ["C", 0.8333, 0.6667, 0.1724], ["C", 0.8333, 0.1667, 0.1724], ["Si", 1.0, 0.5, 0.2123], ["Si", 0.1667, 0.8333, 0.2123], ["Si", 0.0, 0.0, 0.2123], ["Si", 0.1667, 0.3333, 0.2123], ["Si", 0.3333, 0.6667, 0.2123], ["Si", 0.3333, 0.1667, 0.2123], ["Si", 0.5, 0.5, 0.2123], ["Si", 0.6667, 0.8333, 0.2123], ["Si", 0.5, 1.0, 0.2123], ["Si", 0.6667, 0.3333, 0.2123], ["Si", 0.8333, 0.6667, 0.2123], ["Si", 0.8333, 0.1667, 0.2123], ["C", 0.1667, 0.6667, 0.2256], ["C", 0.3333, 0.0, 0.2256], ["C", 0.1667, 0.1667, 0.2256], ["C", 0.3333, 0.5, 0.2256], ["C", 0.5, 0.8333, 0.2256], ["C", 0.5, 0.3333, 0.2256], ["C", 0.6667, 0.6667, 0.2256], ["C", 0.8333, 0.0, 0.2256], ["C", 0.6667, 0.1667, 0.2256], ["C", 0.8333, 0.5, 0.2256], ["C", 0.0, 0.8333, 0.2256], ["C", 0.0, 0.3333, 0.2256], ["H", 0.1667, 0.6667, 0.2481], ["H", 0.3333, 0.0, 0.2481], ["H", 0.1667, 0.1667, 0.2481], ["H", 0.3333, 0.5, 0.2481], ["H", 0.5, 0.8333, 0.2481], ["H", 0.5, 0.3333, 0.2481], ["H", 0.6667, 0.6667, 0.2481], ["H", 0.8333, 0.0, 0.2481], ["H", 0.6667, 0.1667, 0.2481], ["H", 0.8333, 0.5, 0.2481], ["H", 0.0, 0.8333, 0.2481], ["H", 0.0, 0.3333, 0.2481], ["O", 0.9727, 0.1286, 0.7715], ["Hf", 0.6564, 0.6848, 0.6369], ["Hf", 0.8195, 0.4937, 0.6376], ["Hf", 0.5035, 0.9499, 0.7649], ["O", 0.4917, 0.5391, 0.7388], ["O", 0.8299, 0.1035, 0.6687], ["O", 0.89, 0.3694, 0.777], ["O", 0.0521, 0.2409, 0.7183], ["O", 0.7068, 0.5455, 0.6649], ["O", 0.0062, 0.8297, 0.9203], ["Hf", 0.34, 0.0179, 0.6386], ["Hf", 0.3638, 0.3457, 0.9365], ["La", 0.8129, 0.1457, 0.8719], ["O", 0.1397, 0.6443, 0.9139], ["O", 0.583, 0.1553, 0.7539], ["O", 0.0083, 0.0087, 0.9644], ["O", 0.2459, 0.1725, 0.7386], ["O", 0.3847, 0.885, 0.7293], ["O", 0.662, 0.8331, 0.6118], ["Hf", 0.0085, 0.3029, 0.795], ["O", 0.5226, 0.8082, 0.9161], ["O", 0.7495, 0.6858, 0.7142], ["O", 0.5724, 0.4789, 0.914], ["O", 0.3751, 0.47, 0.8562], ["O", 0.0004, 0.5062, 0.9665], ["Hf", 0.7892, 0.6869, 0.8353], ["O", 0.8301, 0.3376, 0.6585], ["O", 0.9505, 0.6598, 0.8464], ["O", 0.9625, 0.3936, 0.8614], ["O", 0.2286, 0.5498, 0.7174], ["O", 0.8261, 0.1616, 0.6111], ["Hf", 0.7573, 0.3577, 0.7468], ["O", 0.5105, 0.0123, 0.6132], ["O", 0.3192, 0.1648, 0.9664], ["O", 0.1599, 0.5075, 0.6632], ["La", 0.7476, 0.7472, 0.9236], ["O", 0.7015, 0.674, 0.872], ["O", 0.2312, 0.1834, 0.809], ["Hf", 0.7045, 0.6786, 0.757], ["O", 0.9957, 0.5209, 0.6114], ["O", 0.6695, 0.3362, 0.9642], ["O", 0.6158, 0.4832, 0.8305], ["O", 0.206, 0.3974, 0.7707], ["O", 0.8298, 0.1529, 0.9642], ["O", 0.354, 0.2144, 0.8642], ["La", 0.4052, 0.1367, 0.7095], ["Hf", 0.8317, 0.9573, 0.7948], ["Hf", 0.0342, 0.0602, 0.7367], ["O", 0.9385, 0.9137, 0.827], ["O", 0.1904, 0.3487, 0.6122], ["Hf", 0.1699, 0.6647, 0.637], ["O", 0.6561, 0.9046, 0.7667], ["O", 0.1686, 0.3243, 0.9642], ["O", 0.5134, 0.1196, 0.6643], ["O", 0.5994, 0.356, 0.714], ["O", 0.8786, 0.3654, 0.7149], ["O", 0.6708, 0.8416, 0.9648], ["Hf", 0.2914, 0.4312, 0.6482], ["O", 0.9936, 0.6545, 0.6587], ["Hf", 0.2404, 0.7294, 0.7047], ["O", 0.3182, 0.6508, 0.6128], ["Hf", 0.1656, 0.3946, 0.8691], ["Hf", 0.0123, 0.5805, 0.8764], ["O", 0.1711, 0.1616, 0.9202], ["La", 0.3742, 0.4272, 0.8075], ["O", 0.0062, 0.0131, 0.6134], ["O", 0.6515, 0.1444, 0.9121], ["O", 0.1558, 0.4094, 0.8249], ["O", 0.3049, 0.4721, 0.9111], ["O", 0.2497, 0.9457, 0.8496], ["O", 0.0133, 0.2985, 0.9051], ["Hf", 0.3435, 0.8366, 0.841], ["Hf", 0.5381, 0.4409, 0.87], ["O", 0.834, 0.661, 0.9647], ["Hf", 0.3247, 0.6557, 0.9251], ["Hf", 0.9202, 0.7502, 0.6889], ["Hf", 0.2628, 0.396, 0.7314], ["O", 0.3946, 0.8655, 0.8001], ["O", 0.8974, 0.8705, 0.7593], ["Hf", 0.998, 0.6539, 0.9419], ["O", 0.6795, 0.3241, 0.6125], ["O", 0.1924, 0.8393, 0.6123], ["Hf", 0.5628, 0.5089, 0.6982], ["O", 0.992, 0.9604, 0.6993], ["O", 0.7464, 0.527, 0.7626], ["O", 0.6933, 0.7252, 0.7993], ["O", 0.0693, 0.1817, 0.8612], ["O", 0.8422, 0.8279, 0.6571], ["O", 0.5018, 0.9961, 0.9659], ["O", 0.8221, 0.0083, 0.9155], ["Hf", 0.0012, 0.1737, 0.9369], ["O", 0.4385, 0.2141, 0.92], ["O", 0.4952, 0.5078, 0.6137], ["Hf", 0.6975, 0.1402, 0.6423], ["Hf", 0.1567, 0.0761, 0.8423], ["O", 0.2967, 0.8203, 0.6655], ["Hf", 0.6628, 0.3397, 0.9224], ["Hf", 0.1989, 0.999, 0.9356], ["O", 0.0742, 0.7473, 0.7133], ["Hf", 0.0104, 0.0406, 0.6547], ["O", 0.342, 0.162, 0.6122], ["O", 0.4931, 0.6075, 0.6653], ["O", 0.4845, 0.4888, 0.9658], ["O", 0.6257, 0.3092, 0.8773], ["O", 0.8581, 0.5229, 0.9104], ["O", 0.3274, 0.6613, 0.9655], ["Hf", 0.6407, 0.9898, 0.9394], ["O", 0.1615, 0.8325, 0.9655], ["O", 0.225, 0.6467, 0.8624], ["O", 0.3543, 0.3611, 0.6912], ["O", 0.8019, 0.6436, 0.6114], ["Hf", 0.4387, 0.1001, 0.8823], ["O", 0.3043, 0.9457, 0.9083], ["O", 0.1926, 0.0276, 0.6623], ["Hf", 0.9716, 0.3081, 0.685], ["O", 0.8453, 0.1243, 0.8177], ["O", 0.1137, 0.2527, 0.6629], ["O", 0.5183, 0.9833, 0.8601]]}, "definitions": "The barrier for holes is the channel's valence edge less the insulator's, and that for electrons is the insulator's conduction edge less the channel's. By our own rule, the glass's valence edge passes over one filled level for every 20 anions, which in oxides usually puts it 0.2 to 0.7 eV under the highest, and with nitrogen can put it further. Its conduction edge passes over up to as many empty levels that are spread over fewer than ten atoms.", "run_times": ["r²SCAN and HSE06 on the channel's crystal (8 atoms): 8 s on 16 vCPUs (Intel Xeon).", "melt, quench and vibrations of the glass with PET-MAD, 6 runs (106 atoms): 1,339 to 1,938 s each on 4 vCPUs (AMD EPYC).", "r²SCAN relaxation of the glass in the DFT code, 6 runs (106 atoms): 173 to 441 s each on 16 vCPUs (AMD EPYC, Intel Xeon).", "levels of the glass in the DFT code, once with HSE06 and twice with dielectric-dependent PBE0, 6 runs (106 atoms): 516 to 2,639 s each on 16 vCPUs (AMD EPYC, Intel Xeon).", "melt and quench of the insulator on the channel with PET-MAD, 10 runs (286 atoms): 1,060 to 1,628 s each on 16 vCPUs (AMD EPYC, Intel Xeon).", "r²SCAN relaxation of the stack in the DFT code, 10 runs (382 atoms): 290 to 804 s each on 16 vCPUs (AMD EPYC, Intel Xeon)."]}